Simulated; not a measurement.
{"defect": "a vacancy of O", "passivant": "Cl", "place": "0.8 Å into the amorphous Al₂SiO₅ from interface 1, the Ga face, (0001), of GaN under Al₂SiO₅", "stack": "Al₂SiO₅ on GaN(0001)", "series": ["the passivants of one O vacancy (at O160, a vacancy of O) in a stack of Al₂SiO₅ on GaN(0001), by the passivant"], "model": "The clean cell has 275 atoms and is 11.5 × 11.5 Å in the plane. It repeats 13 Å of GaN and 11 Å of amorphous Al₂SiO₅, with no vacuum. The cell is a periodic stack of 13 Å of GaN(0001), at its own r²SCAN lattice in the plane, and 11 Å of amorphous Al₂SiO₅, of about 2.8 g/cm³. The channel's two faces have 14 Ga–O, 7 N–Al, 5 N–Si, 3 N–H and 1 Ga–H bonds. The film has just enough oxygen to close every shell. The learned potentials NEP89 and PET-MAD melted the film and cooled it over about 110 ps, with restraints that kept the faces' chosen bonds, the layers and a small dipole, and kept it from crystallising. It was chosen from several such quenches for a clean gap and a weak field in the channel, in r²SCAN. r²SCAN made and undid 12 defects in it, to let it settle, and relaxed its atoms and its period. A real interface has many local structures, and this is only one model.", "method": "Plane-wave PAW DFT in our DFT code, with waves that fade out about a cutoff of 510 eV and end at 561, the one k-point (¼, ¼, ¼) and 0.01 eV of Gaussian smearing. The meta-GGA r²SCAN and the screened hybrid HSE06 each relaxed all the atoms, at a fixed lattice. The learned potential PET-MAD, which knows no charge, relaxed 56 starts of the bare defect and 46 with the passivant, and proposed their forms. Rough neutral single points, and then the relaxed states' orbitals, suggested which charges could be stable with the Fermi level between about -0.8 and 4.8 eV on HSE06's scale below. No charge past ±4 was tried, nor past ±2 in a cell that differs from the clean one only by an O atom or an added H. r²SCAN relaxed the likeliest forms, and any that were built by rule, with the charge +2, +1 or 0 when bare and +1 or 0 with the passivant. In each charge that the bare defect or the passivated one held, it also relaxed any new form among the lowest two that another learned potential found from those forms and 32 or more distortions. For the bare and the passivated defect that search had two rounds, whose starts and forms are counted together, repeats included. The second had more and other distortions, and handed up to twice as many forms to r²SCAN. HSE06 relaxed the lowest of them, and further starts. Each charge's lowest state was then solved again with a free spin and a search for lower electronic states. A charge counts only if it stays at the defect, and its periodic images are removed by this study's own solution of Komsa and Pasquarello's model for layered dielectrics. The single points are only of the charges that HSE06 holds. So small a cell can't show a shallow level. A layer's band edges are calculated apart, in the same functional on a k-mesh, and lined up by the potential at its inner atoms. They are the bulk material's, and lack a thin layer's confinement, though a monolayer's are those of the lone sheet. A crystal's have r²SCAN's shift from spin–orbit coupling, which nothing else has, and a glass's lie in the tails of its bands. No energy has vibrations or temperature.", "known_errors": "Against 10 measured activation energies of H₂'s reaction with dangling bonds and of the H's loss, with zero-point terms, HSE06 was 0.35 eV off on average (16% of their size). That missed our marks, but beat predicting no change between like cases. The others' mean misses were: HISS 0.36 eV (17%), r²SCAN 0.39 eV (18%). At the Si and Ge of a channel, its barriers counted from H₂ in the gas were on average 0.33 eV too low (21%), and its energies to free an H atom 0.48 eV too high (18%). Some of the measured barriers count from H₂ dissolved in the oxide, which could move that first error by 0.1 eV (6%) either way. Those are all in Si, SiGe, SiC or SiO₂, and no other material's, passivant's or step's energy was checked. r²SCAN's anharmonic X–H stretches were on average 2.6% from 12 measured ones, some of them on free surfaces. That failed our check, as it did no better between like cases than predicting no change. Against 10 measured levels of dangling bonds at Si and SiC under SiO₂, HSE06 was 0.58 eV off on average (28% of the gap). That failed our check, as it did no better between like cases than predicting no change. On Si its +1/0 levels were on average 0.31 eV too low (28%), and its 0/−1 levels 0.13 eV too high (12%). On SiC those of a C adatom over a second-layer C, which may not be the measured centre, were 2.01 eV too high (62%). On the hollow site, which was tried afterwards, its +1/0 level was 0.43 eV too low (13%), and its 0/−1 level 0.92 eV too high (28%). Against 46 measured levels of main-group defects in bulk crystals, placed in the middle of such stacks' channels, HSE06 gave a value for 43, and was 0.13 eV off on average (7% of the gap). That missed our marks, but beat predicting no change between like cases. Against 24 measured levels of transition metals placed likewise, HSE06 was 0.18 eV off on average (13% of the gap). That passed our check. Against 9 measured levels in insulators, which are less surely assigned, HSE06 gave a value for 7, and was 0.54 eV off on average (8% of the insulator's calculated gap), mostly too low. That missed our marks, but beat predicting no change between like cases. Against 36 measured valence offsets at insulators, HSE06 was 0.73 eV off on average (36% of their size), mostly too low. That missed our marks, but beat predicting no change between like cases. HSE06's isotropic hyperfine couplings were a median of 22% from 9 measured ones. That missed our marks, but beat predicting no change between like cases. A 4×4 k-mesh moved r²SCAN's formation energies of seven defects by up to 0.03 eV (about 1%) in a stack on Si that is 12 Å wide, and a Si vacancy's by 0.18 eV (about 5%) in one of 11 Å. The search for forms had one round unless the method says two, and it can miss a lower one, above all in a glass. After one round, a harder search put some charge over 0.1 eV lower in r²SCAN in 18 of 70 random defects, by 0.55 eV on average (19% of those formation energies) and up to 1.3. After two, a third round did so in 8 of 50 others, by 0.47 eV on average (23% of those formation energies) and up to 1.0. A state with fewer than two unpaired electrons had our DFT code's light search for lower electronic states, and its standard one lowered none of 180 such states. In 139 defects, VASP's r²SCAN levels on the same structures differed by 0.02 eV on average (0.8% of the first layer's HSE06 gap). In 73 cases drawn at random, a wider search from another seed found a passivated form over 0.1 eV lower in r²SCAN for 21, by up to 3.44 eV (74% of its binding energy). In 69 cases, VASP's r²SCAN binding energy on the same structures differed by 0.03 eV on average (0.5%).", "notes": ["Bare: No vacancy was annealed. An ionic glass can close up around an ionised one, so charge +2 may reach lower forms, which would raise its levels. In two bulk cells of amorphous IGZO, anneals gained 0.5 to 0.9 eV, though much of that may have been the glass's own ageing.", "Bare: The defect may have further levels in its own layer's wider gap, since a charge whose orbital lies in the bands of GaN can't be kept on it here.", "With the passivant: Other charges were tried only in r²SCAN, which gave none that HSE06 took up. This cell can't show a shallow level.", "With the passivant: The defect may have further levels in its own layer's wider gap, since a charge whose orbital lies in the bands of GaN can't be kept on it here."], "conventions": "Edges, levels and orbitals count from each functional's own valence edge of GaN, where that layer comes nearest to the bare defect. A built-in field makes that edge vary with depth, which moves any energy that changes the charge. A binding energy is what it takes to remove the passivant, and a reaction energy is negative where passivation gives energy off. An energy at an edge or at mid-gap has the Fermi level there in GaN, and each defect in its lowest held charge. Atoms keep their numbers in the clean stack, added ones follow those, and z runs across the layers. Each near atom is at its periodic image nearest the defect, so a bond may cross the cell's edge. An IAO charge is an atom's charge in our DFT code's intrinsic atomic orbitals.", "band_edges_eV": {"HSE06": {"GaN": {"valence": 0.0, "conduction": 3.21}, "amorphous Al₂SiO₅": {"valence": -0.8, "conduction": 4.92}}, "HISS": {"GaN": {"valence": 0.0, "conduction": 4.06}, "amorphous Al₂SiO₅": {"valence": -1.04, "conduction": 5.72}}, "TASK": {"GaN": {"valence": 0.0, "conduction": 3.11}, "amorphous Al₂SiO₅": {"valence": -0.63, "conduction": 5.88}}, "r²SCAN": {"GaN": {"valence": 0.0, "conduction": 2.36}, "amorphous Al₂SiO₅": {"valence": -0.52, "conduction": 4.1}}, "G₀W₀ from HSE06, in the bulk crystal, on HSE06's scale, with no like correction to the defect's levels": {"known_error": "G₀W₀'s edges aren't shown to be better than the hybrids'. It has no vertex terms or vibrations, its gap of Si is 1.41 eV, or 26% over the 1.12 measured at room temperature, and a start from r²SCAN made seven crystals' gaps 6 to 15% narrower.", "GaN": {"valence": -0.8, "conduction": 3.11}}}, "binding_energy_eV": {"against a free Cl atom": {"with both in charge +1": {"HSE06": 3.5, "HISS": 3.71, "r²SCAN": 3.6}, "at the valence edge": {"HSE06": 1.02, "HISS": 0.77, "r²SCAN": 1.8}, "at mid-gap": {"HSE06": 2.62, "HISS": 2.8, "r²SCAN": 2.98}, "at the conduction edge": {"HSE06": 3.02, "HISS": 2.94, "r²SCAN": 3.43}}}, "reaction_energy_at_mid-gap_eV": {"exchanging atoms with Cl₂ molecules": {"HSE06": -1.32, "HISS": -1.59, "r²SCAN": -1.69}, "from HCl, giving off 1/2 H₂": {"HSE06": -0.34, "HISS": -0.57, "r²SCAN": -0.72}}, "effect on the gap of GaN": {"bare, it has a deep level in the gap; with the passivant, it has the charge +1 across the gap, as a fixed charge or an ionised donor": ["HSE06", "HISS", "r²SCAN"]}, "lowest_held_charges_as_the_Fermi_level_rises_through_that_gap": {"bare": {"HSE06": ["+2", "+1", "0"], "HISS": ["+2", "+1", "0"], "TASK": ["+2", "+1", "0"], "r²SCAN": ["+2", "+1", "0"]}, "passivated": {"HSE06": ["+1"], "HISS": ["+1"], "r²SCAN": ["+1"]}}, "charge_transition_levels_eV": {"bare": {"+2/+1": {"HSE06": 2.48, "HISS": 2.94, "TASK": 1.88, "r²SCAN": 1.81}, "+1/0": {"HSE06": 2.73, "HISS": 3.28, "TASK": 2.22, "r²SCAN": 2.19}}, "passivated": "No deep level was found."}, "agreement_of_the_functionals": {"spread_of_the_binding_energy_at_mid-gap": "0.36 eV, or 14% of HSE06's binding energy", "all_give_the_reaction_with_the_elements_one_sign": true, "all_give_one_effect_on_the_gap": true}, "bare_at_mid-gap_in_HSE06": [{"charge": "+2", "net_spin_moment_mu_B": 0, "atoms": [{"atom": "Al192", "bonds_angstrom": {"O197": 1.702, "O155": 1.774, "O159": 1.798, "O214": 1.86}, "bond_angles_degrees": [100.7, 108.7, 109.0, 110.1, 112.7, 114.8], "iao_charge": 1.36, "iao_charge_in_the_clean_stack": 1.37}, {"atom": "Ga145", "bonds_angstrom": {"N131": 1.87, "N130": 1.873, "N127": 1.875}, "bond_angles_degrees": [117.2, 118.5, 119.5], "iao_charge": 0.96, "iao_charge_in_the_clean_stack": 0.92}, {"atom": "Al212", "bonds_angstrom": {"O247": 1.671, "O249": 1.77, "O164": 1.821, "O161": 1.834}, "bond_angles_degrees": [94.9, 102.3, 107.6, 110.7, 111.3, 129.0], "iao_charge": 1.36, "iao_charge_in_the_clean_stack": 1.32}, {"atom": "O247", "bonds_angstrom": {"Al170": 1.662, "Al212": 1.671}, "bond_angles_degrees": [147.5], "iao_charge": -0.96, "iao_charge_in_the_clean_stack": -0.92}, {"atom": "Al265", "bonds_angstrom": {"O244": 1.724, "O201": 1.729, "O161": 1.823, "O157": 1.879}, "bond_angles_degrees": [95.0, 103.5, 107.5, 113.4, 116.3, 120.2], "iao_charge": 1.38, "iao_charge_in_the_clean_stack": 1.38}], "distances_across_the_defect_angstrom": {"Ga145–Al212": 4.04, "Al192–Ga145": 4.21, "Al192–Al212": 5.13}, "new_bonds_angstrom": {"O157–Al265": 1.88, "Al192–O214": 1.86}, "broken_bonds_angstrom": {"O247–Al265": 3.34}, "largest_move_of_a_host_atom_angstrom": {"within 5 Å": 1.19, "beyond": 0.58}, "localised_orbitals": [{"eV": 3.86, "spin": "both", "filling": 0.0, "share_on_the_near_atoms": 0.47, "largest_shares": {"Ga145": 0.24, "N127": 0.05, "N130": 0.04, "N131": 0.04}}], "included_correction_for_periodic_images_eV": 0.45}], "passivated_in_HSE06": [{"charge": "+1", "net_spin_moment_mu_B": 0, "atoms": [{"atom": "Cl276", "bonds_angstrom": {"Ga145": 2.177, "Al212": 2.363}, "bond_angles_degrees": [108.6], "iao_charge": -0.08}], "new_bonds_angstrom": {"Ga145–Cl276": 2.18, "Al192–O214": 1.88, "Al212–Cl276": 2.36}, "largest_move_of_a_host_atom_angstrom": {"within 5 Å": 1.11, "beyond": 0.29}, "included_correction_for_periodic_images_eV": 0.12, "near_atoms_angstrom": {"Cl276": [0.0, 0.0, 0.0], "Ga145": [0.19, -0.04, -2.17], "Al212": [0.98, 2.0, 0.8], "O249": [1.4, 0.84, 2.07], "O197": [-0.27, -1.42, 2.24], "Al192": [-0.62, -2.5, 0.97], "O161": [-0.4, 2.84, -0.1], "O155": [-2.07, -2.19, -0.01], "O159": [0.85, -2.93, 0.03], "N127": [-1.61, -0.58, -2.57], "O164": [2.49, 2.0, -0.11], "N131": [0.69, 1.74, -2.61], "O201": [-1.82, 1.81, 1.96], "O156": [-3.23, 0.31, 0.06], "N130": [1.56, -1.35, -2.51], "Ga141": [-2.9, 0.68, -1.82], "Si255": [-3.09, 0.94, 1.58]}}], "higher_forms_with_the_passivant": {"charge +1": {"r²SCAN": [{"eV_higher": 1.29, "net_spin_moment_mu_B": 0, "new_bonds_angstrom": {"Ga145–Cl276": 2.17, "Al172–O198": 2.1, "Al192–O214": 1.85, "Al192–O270": 1.88, "Al212–Cl276": 2.33}, "broken_bonds_angstrom": {"O155–Al192": 2.98}}]}}, "charges_tried_and_not_held_with_the_passivant": {"r²SCAN": {"0": "an electron lay in the stack's own empty states, wholly or in part"}}, "run_times": ["r²SCAN relaxation in our DFT code, 20 runs (274 to 275 atoms): 105 to 549 s each on 16 vCPUs (AMD EPYC, AMD EPYC 9755, Intel Xeon).", "search of the defect's forms with the learned potential PET-MAD, 4 runs (274 to 275 atoms): 197 to 377 s each on 16 vCPUs (AMD EPYC, Intel Xeon).", "r²SCAN single point with a search for lower states in our DFT code, 4 runs (274 to 275 atoms): 134 to 384 s each on 16 vCPUs (AMD EPYC, AMD EPYC 9755, Intel Xeon).", "r²SCAN rough single points on the proposed forms in our DFT code, 9 runs (274 to 275 atoms): 54 to 201 s each on 16 vCPUs (AMD EPYC, AMD EPYC 9755, AMD EPYC 9R45, Intel Xeon, Intel Xeon 6975P-C).", "relaxations with a learned potential, and not DFT, 8 runs (274 to 275 atoms): 7 to 17 s each on one shared H100.", "HSE06 relaxation in our DFT code, 4 runs (274 to 275 atoms): 405 to 845 s each on 16 vCPUs (AMD EPYC, Intel Xeon).", "HSE06 single point with a search for lower states in our DFT code (275 atoms): 43 s on one H200.", "HSE06 relaxation in our DFT code (274 atoms): 668 s on 32 vCPUs (AMD EPYC).", "HSE06 single point with a search for lower states in our DFT code, 3 runs (274 atoms): 639 to 1,022 s each on 32 vCPUs (AMD EPYC).", "HISS single point with a search for lower states in our DFT code, 3 runs (274 atoms): 932 to 1,502 s each on 32 vCPUs (AMD EPYC, Intel Xeon).", "HISS single point with a search for lower states in our DFT code, 2 runs (275 atoms): 75 to 89 s each on one H100.", "TASK single point with a search for lower states in our DFT code, 4 runs (274 to 275 atoms): 131 to 632 s each on 16 vCPUs (AMD EPYC, Intel Xeon).", "r²SCAN relaxation in our DFT code, 7 runs (275 atoms): 12 to 24 s each on one H100.", "r²SCAN single point with a search for lower states in our DFT code (275 atoms): 13 s on one H100.", "HSE06 relaxation in our DFT code (275 atoms): 17 s on one H100.", "HSE06 single point with a search for lower states in our DFT code (275 atoms): 40 s on one H100."]}